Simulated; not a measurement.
{"formula": "MnNi6Al", "space_group": "P4/mmm", "property": "electric field gradients and quadrupole couplings", "method": {"name": "r²SCAN", "program": "our DFT code", "known_error": "In our tests on 74 crystals, none a known magnet or with a U, 83 quadrupole couplings lay typically 10% from the measured ones, but small ones can be far off, and in four salts with nearly degenerate d orbitals Fe's Mössbauer splittings were mostly 1.6 to 3 times too large."}, "notes": ["The gradients are for atoms at rest. Vzz is the tensor's principal value of largest size. A coupling is the size of eQVzz/h, for the isotope's tabulated quadrupole moment Q (Stone, IAEA, INDC(NDS)-0833, 2021). A site's number counts its element's sites in the structure's order.", "The gradients are those of the magnetic state, whose order, uneven filling of the orbitals or slight distortion can give a site a gradient or an asymmetry that the structure's symmetry forbids. Where it makes a site's atoms differ, the largest is given. An NQR line leaves out the hyperfine field of that order, which would split it.", "The remaining notes are on the crystal's structure and ground state.", "r²SCAN can give a metal moments that are too large, or that the real one lacks, and can choose the wrong order."], "caution": "Some of these results are doubtful; see the notes after them.", "structure": {"cell": {"a": 5.004, "c": 3.535}, "sites": [["Mn", "1a", 0, 0, 0], ["Ni", "2f", 0, 0.5, 0], ["Ni", "4k", 0.251, 0.251, 0.5], ["Al", "1c", 0.5, 0.5, 0]], "relaxed_in": "r²SCAN", "starting_structure": "a calculated one from the Alexandria database"}, "values": {"sites": {"Mn": {"Vzz_1e21_V_per_m2": -0.32, "asymmetry": 0.0, "isotope": "55Mn", "quadrupole_coupling_size_MHz": 2.53, "highest_NQR_line_MHz": 0.76}, "Ni1": {"Vzz_1e21_V_per_m2": -0.15, "asymmetry": 0.79, "isotope": "61Ni", "quadrupole_coupling_size_MHz": 0.582, "highest_NQR_line_MHz": 0.32}, "Ni2": {"Vzz_1e21_V_per_m2": 0.15, "asymmetry": 0.33, "isotope": "61Ni", "quadrupole_coupling_size_MHz": 0.577, "highest_NQR_line_MHz": 0.294}, "Al": {"Vzz_1e21_V_per_m2": -0.11, "asymmetry": 0.0, "Vzz_axis": "along c", "isotope": "27Al", "quadrupole_coupling_size_MHz": 0.396, "highest_NQR_line_MHz": 0.119}}}, "ground_state": {"method": "r²SCAN", "program": "our DFT code", "energy_above_hull_meV_per_atom": 11, "magnetic_order": "ferromagnetic"}, "notes_on_the_results": {"notes": ["By Löwdin's projections, Al's p orbital along the axis of Vzz holds 0.88 electrons, and the two across it 0.91 each on average. These counts move charge from anions to cations, so they compare only between sites with like neighbours, and to about 0.03 electron. In our tests an imbalance of under 0.2 electron followed the gradient poorly.", "The gradient at Ni1 and Ni2 is less sure than the known error says. In our repeats of gradients over 0.3 × 10²¹ V/m² that passed our other checks, our DFT code's and VASP's sizes differed by over a quarter at 17 of 48 sites of Ni and 12 of 44 of Ir, against 4% of all others.", "At Mn, Ni1 and Ni2, a coarser mesh of k-points may change the gradient by up to a quarter, or by 0.04 × 10²¹ V/m² where it is small."]}, "run_times": {"this_property": ["Our DFT code, r²SCAN single point with electric field gradients, 2 runs (8 atoms, spin-polarised): 46 s (2,106 k-points) and 84 s (4,096 k-points) on 16 vCPUs (AMD EPYC).", "Our DFT code, r²SCAN single point (8 atoms, 980 k-points, spin-polarised): 91 s on 4 vCPUs (AMD EPYC).", "Together these used 41 vCPU-minutes."]}}